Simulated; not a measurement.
{"formula": "Fr3KCl4", "space_group": "Cmmm", "property": "relaxed structure and formation energy", "method": {"name": "r²SCAN+rVV10", "program": "dft", "known_error": "On compounds with a large volume per atom in our tests, it missed measured formation enthalpies by 0.06 eV per atom and volumes by 1.7% on average."}, "notes": ["A learned potential took the relaxation's first steps, and DFT finished it. No distortion of lower symmetry was looked for, except any that an order of spins or orbitals brings, so the crystal may be unstable against one.", "The values with spin–orbit coupling rest on a further run, with no atom moved. All the others leave it out.", "The hull is built from a list of measured and predicted phases of these elements, in the same method. Most of those were relaxed by a learned potential and then loosely by DFT, which in a few left the potential's cell as it was.", "A label such as Fr1 counts that element's sites, in the structure's order.", "The formation energy is relative to bcc Fr (a calculated form, as the solid has never been made), bcc K and Cl₂ molecules.", "Our list of phases has no other structure of this formula, so none was compared.", "Nearly all the compounds of Fr from which the hull is built are copies of like elements' compounds, so a missing competing phase is likelier than usual.", "Francium has no stable isotope, so this crystal is radioactive.", "The gap of a halide in r²SCAN+rVV10 is typically 25 to 35% too narrow, by our tests.", "With spin–orbit coupling a gap in r²SCAN+rVV10 is usually too narrow, so it needn't be nearer the real one than the gap without."], "values": {"formation_energy_eV_per_atom": -2.211, "energy_above_hull_meV_per_atom": 60, "band_gap_eV": 4.67, "gap_is_direct": false, "least_direct_gap_eV": 4.78, "density_g_per_cm3": 4.33, "volume_Å3_per_atom": 40.75, "magnetic_order": "none", "formation_energy_with_spin_orbit_eV_per_atom": -2.213, "band_gap_with_spin_orbit_eV": 4.44, "least_direct_gap_with_spin_orbit_eV": 4.61, "dimensions_of_bonding": 3, "is_polar": false, "nearest_neighbours_Å": {"K–Cl": 3.25, "Fr–Cl": 3.45}, "neighbours": {"Fr1": "6 Cl (4 at 3.60 and 2 at 3.63 Å) [FrCl₆ octahedron, angles 84 to 96°]", "Fr2": "6 Cl at 3.45 Å [FrCl₆ octahedron, angles 84 to 96°]", "K": "6 Cl (2 at 3.25 and 4 at 3.29 Å) [KCl₆ octahedron, angles 85 to 95°]", "Cl1": "2 K at 3.29 Å and 4 Fr (2 at 3.45 and 2 at 3.60 Å)", "Cl2": "1 K at 3.25 Å and 5 Fr (4 at 3.45 and 1 at 3.63 Å)"}, "lowest_mixture_of_other_formulas": [{"formula": "FrCl", "space_group": "Pm-3m", "share_of_atoms": 0.75, "formation_energy_eV_per_atom": -2.266, "structure_is_by_analogy": true}, {"formula": "KCl", "space_group": "Fm-3m", "share_of_atoms": 0.25, "formation_energy_eV_per_atom": -2.288, "structure_is_from": "the Materials Project"}], "energy_above_that_mixture_meV_per_atom": 60}, "structure": {"cell": {"a": 9.797, "b": 13.759, "c": 4.837}, "sites": [["Fr", "2a", 0, 0, 0], ["Fr", "4f", 0.25, 0.25, 0.5], ["K", "2b", 0.5, 0, 0], ["Cl", "4h", 0.2724, 0, 0.5], ["Cl", "4i", 0, 0.264, 0]], "relaxed_in": "r²SCAN+rVV10", "before_relaxation": {"source": "a guess, made by putting other elements into another crystal's structure, with its cell estimated from like compounds, by learned potentials and a fit to DFT's volumes", "space_group": "Cmmm", "cell": {"a": 9.858, "b": 13.899, "c": 4.916}, "sites": [["Fr", "2a", 0, 0, 0], ["Fr", "4f", 0.25, 0.25, 0.5], ["K", "2b", 0.5, 0, 0], ["Cl", "4h", 0.2681, 0, 0.5], ["Cl", "4i", 0, 0.2619, 0]]}}, "notes_on_the_results": {"notes": ["The relaxed crystal is itself among the listed phases, one built by analogy with a form of Cs₃KCl₄.", "No moments survive from a start with parallel spins.", "The band gap is indirect, from the zone-boundary point k = (0, 1, 0.5) to Γ. The least direct gap lies at Γ. Here k is in the reciprocal axes of the conventional cell."]}, "run_times": {"relaxation_and_ground_state": ["The learned potential PET-MAD, first guess at the structure, which DFT may not use (8 atoms): 11 s on 4 vCPUs (AMD EPYC).", "r²SCAN+rVV10 single point, 2 runs (8 atoms): 21 s (16 k-points) and 69 s (32 k-points, spin-polarised) on 4 vCPUs (Intel Xeon).", "r²SCAN+rVV10 relaxation (8 atoms, 32 k-points, 8 steps): 2.3 min on 4 vCPUs (Intel Xeon).", "r²SCAN+rVV10 relaxation (8 atoms, 120 k-points, 2 steps): 24 s on 16 vCPUs (Intel Xeon).", "r²SCAN+rVV10 single point with band energies (8 atoms, 32 k-points, bands at 59 k-points): 13 s on 16 vCPUs (Intel Xeon).", "r²SCAN+rVV10 single point with band energies, 3 runs (8 atoms, 32 k-points): from 23 s (bands at 5 k-points) to 26 s (bands at 19 k-points) on 4 vCPUs (Intel Xeon), summing to 73 s.", "r²SCAN+rVV10+SOC single point with band energies, 2 runs (8 atoms, 16 k-points): 33 s (bands at 12 k-points) and 4.1 min (with a search for the band edges over many further k-points) on 16 vCPUs (Intel Xeon).", "Together these used 1.7 vCPU-hours."]}}